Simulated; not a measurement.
{"formula": "MoRu6Ga5", "space_group": "Immm", "property": "Bader charges", "method": {"name": "r²SCAN, with Bader's analysis of the density", "program": "our DFT code", "known_error": "In our tests on over 100 crystals, our DFT code's and VASP's mean charges of an element differed by 0.01 e in the median, and by about 0.3 e at most, in perchlorates, where our DFT code's match a calculation with all the electrons."}, "notes": ["A Bader charge is not an oxidation state: in a salt it's usually smaller, and in an alloy it also counts how the atoms share the space.", "Our own script averages the atoms' charges, and gives any maximum of the density on a bond between two like atoms of a non-metal or metalloid to those atoms.", "Electrons between the atoms, as in an electride, count as an atom's unless the density has a maximum there."], "structure": {"cell": {"a": 4.272, "b": 6.019, "c": 12.767}, "sites": [["Mo", "2a", 0, 0, 0], ["Ru", "4h", 0, 0.2448, 0.5], ["Ru", "8l", 0, 0.2527, 0.1675], ["Ga", "2d", 0.5, 0, 0.5], ["Ga", "4i", 0, 0, 0.3313], ["Ga", "4j", 0.5, 0, 0.1621]], "relaxed_in": "r²SCAN", "starting_structure": "a calculated one from the Alexandria database"}, "values": {"mean_charges_e": {"Mo": 0.96, "Ru": -0.59, "Ga": 0.52}, "mean_basin_volumes_Å3": {"Mo": 12.6, "Ru": 16.1, "Ga": 11.0}}, "ground_state": {"method": "r²SCAN", "program": "our DFT code", "energy_above_hull_meV_per_atom": 0, "magnetic_order": "none"}, "run_times": {"this_property": ["Our DFT code, r²SCAN single point with Bader charges (12 atoms, 540 k-points): 46 s on 4 vCPUs (AMD EPYC)."]}}